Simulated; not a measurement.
{"formula": "CaY3Ti4O12", "space_group": "P1", "property": "surface energy and band edges", "of": {"face": "(0 0 1)", "terminations": ["2 O, with 2 Ti at 0.39 Å and 2 O at 0.92 Å beneath it as cut", "CaYO2, with 2 O at 1.57 Å beneath it as cut"]}, "method": {"name": "r²SCAN+U (U = 1.4 eV on Ti) on a slab, with HSE06 for the band edges that are marked so", "program": "dft"}, "notes": ["The slab's two sides differ, so its energy and stress are their means, and any pair of numbers is in the order of the terminations.", "The slab is bare and stoichiometric. A learned potential (PET-OMat) chose its cut and starting positions, from which r²SCAN+U relaxed it, with its middle held.", "The remaining notes are on the crystal's structure and ground state.", "r²SCAN+U can choose the wrong magnetic order, or give one to a crystal that really has none.", "A U can give moments to a compound with one d electron that really has none, as it does the metal SrVO₃, and VO₂, whose ions really pair.", "With a U, an order of the d orbitals can distort a crystal far more than it really does."], "caution": "Some of these results are doubtful; see the notes after them.", "values": {"mean_surface_energy_J_per_m2": null, "ionisation_energy_eV": null, "electron_affinity_eV": null}, "structure": {"cell": {"a": 5.355, "b": 5.631, "c": 7.667, "alpha": 89.85, "beta": 89.94, "gamma": 89.98}, "sites": [["Ca", "1a", 0, 0, 0], ["Y", "1a", 0.4662, 0.5074, 0.9986], ["Y", "1a", 0.5052, 0.3702, 0.5043], ["Y", "1a", 0.968, 0.8672, 0.5053], ["Ti", "1a", 0.4833, 0.9393, 0.7532], ["Ti", "1a", 0.4843, 0.9397, 0.249], ["Ti", "1a", 0.9883, 0.4352, 0.7537], ["Ti", "1a", 0.9877, 0.4359, 0.2501], ["O", "1a", 0.0998, 0.4756, 0.4961], ["O", "1a", 0.1874, 0.7451, 0.8003], ["O", "1a", 0.1966, 0.7422, 0.1983], ["O", "1a", 0.2998, 0.2571, 0.7993], ["O", "1a", 0.3094, 0.2428, 0.1979], ["O", "1a", 0.3671, 0.9809, 0.495], ["O", "1a", 0.5866, 0.8998, 0.0111], ["O", "1a", 0.6792, 0.6468, 0.3174], ["O", "1a", 0.6844, 0.6281, 0.6989], ["O", "1a", 0.7817, 0.1301, 0.3178], ["O", "1a", 0.7869, 0.1276, 0.6937], ["O", "1a", 0.8704, 0.4063, 0.0095]], "relaxed_in": "r²SCAN+U (U = 1.4 eV on Ti)", "starting_structure": "a calculated one from the Materials Project", "slab": {"atoms": 60, "thickness_A": 23.0, "surface_cell": {"a": 5.36, "b": 5.63, "gamma": 90.0}}}, "ground_state": {"method": "r²SCAN+U", "program": "dft", "energy_above_hull_meV_per_atom": 0, "magnetic_order": "ferrimagnetic", "kind_of_order_is_decided_in_this_method": false}, "notes_on_the_results": {"notes": ["Those differ slightly, which adds to the error of any difference between the runs, and can by itself fail a check.", "The slab, or the cell that it's set against, may not have kept the crystal's state of spins and orbitals, since the slab has under a quarter of that cell's gap. So its figures are unreliable, and none is given as a value.", "The cut breaks 9.9 Ca–O (2.35 to 2.80 Å), 9.9 Y–O (2.29 to 2.81 Å) and 6.6 Ti–O (1.92 to 1.96 Å) bonds per nm², for the two new faces together.", "In the slab's middle, the orbitals that have a U started from the crystal's own filling. Near its faces they went on from a thinner slab's, which had started from that too. The free atoms were slightly shaken. Some or all of the outer Ti ions ended in another filling than the crystal's. The outer ions' other fillings weren't searched, and one may lie lower.", "The remaining notes are on the crystal's structure and ground state.", "The crystal's relaxation began in space group Pm with 20 atoms in the primitive cell, and didn't keep that symmetry.", "Against the structure on which the magnetic orders were first compared, the lowest one's relaxation shifts atoms by up to 0.09 Å."], "on_the_method": {"known_error": "None applies, since it gives no value."}}, "run_times": {"this_property": ["The learned potential PET-OMat, first guess at the structure, which DFT may not use (20 atoms): 8 s on 4 vCPUs (AMD EPYC).", "The learned potential PET-OMat, screening and relaxations of candidate slabs, 5 runs: from 66 s (at most 96 atoms, 1 face) to 7.3 min (at most 96 atoms, 15 faces) on 16 vCPUs, summing to 15 min.", "r²SCAN+U single point, 22 runs (spin-polarised): from 41 s (20 atoms, 144 k-points) to 61 min (60 atoms, 110 k-points, cell with vacuum) on 16 vCPUs, summing to 4.2 h.", "r²SCAN+U relaxation in a fixed cell, 6 runs (spin-polarised): from 76 s (20 atoms, 140 k-points, 8 steps) to 9.9 min (60 atoms, 35 k-points, cell with vacuum, 6 steps) on 16 vCPUs, summing to 36 min.", "r²SCAN+U relaxation in a fixed cell, with its SCF unconverged (60 atoms, 20 k-points, spin-polarised, cell with vacuum): 29 min on 16 vCPUs (Intel Xeon).", "r²SCAN+U relaxation in a fixed cell (60 atoms, 20 k-points, spin-polarised, cell with vacuum, 10 steps): 2.3 h on 32 vCPUs (Intel Xeon).", "r²SCAN+U relaxation in a fixed cell (60 atoms, 49 k-points, spin-polarised, cell with vacuum, 2 steps): 64 min on 16 vCPUs (Intel Xeon).", "r²SCAN+U single point, 3 runs (60 atoms, spin-polarised, cell with vacuum): from 49 min to 58 min (both of those: 80 k-points) on 32 vCPUs (Intel Xeon), summing to 2.6 h.", "r²SCAN+U single point, 2 runs (60 atoms, 20 k-points, spin-polarised, cell with vacuum): 23 to 34 min each on 16 vCPUs (Intel Xeon).", "HSE06 single point with band energies (20 atoms, 32 k-points, bands at 3 k-points, spin-polarised): 2.5 min on 16 vCPUs (AMD EPYC).", "r²SCAN+U single point with band energies, 2 runs (20 atoms, bands at 1 k-point, spin-polarised): 21 s (32 k-points) and 39 s (80 k-points) on 16 vCPUs (Intel Xeon).", "HSE06 single point, 2 runs (40 atoms, spin-polarised, cell with vacuum): 1.8 h (12 k-points) and 5.2 h (16 k-points) on 16 vCPUs (Intel Xeon).", "Together these used 390 vCPU-hours.", "These runs were for 8 cuts of its faces together."]}}